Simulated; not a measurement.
{"formula": "Co3Ru", "space_group": "I4/mmm", "property": "relaxed structure and formation energy", "method": {"name": "r²SCAN", "program": "dft", "known_error": "On magnetic metals in our tests, it missed measured formation enthalpies by 0.08 eV per atom and volumes by 2% on average. Its competing phases and elements may have used one too. Put on one zero, their energies agreed within 0.13 meV per atom in nine of ten, but about one magnetic run in fifty ended in another state."}, "notes": ["A learned potential took the relaxation's first steps, and DFT finished it. No distortion of lower symmetry was looked for, except any that an order of spins or orbitals brings, so the crystal may be unstable against one.", "The hull is built from a list of measured and predicted phases of these elements, in the same method. Most of those were relaxed by a learned potential and then loosely by DFT, which in a few left the potential's cell as it was.", "In our tests the cohesive energies of 22 transition metals missed by 0.4 eV per atom on average, and a compound carries its elements' errors in proportion.", "The states at the Fermi level are averaged over about 0.1 eV.", "A label such as Co1 counts that element's sites, in the structure's order.", "The formation energy is relative to ferromagnetic fcc Co (lower in r²SCAN than its usual form) and hcp Ru.", "r²SCAN puts the magnetic metals Cr, Fe and Co too low in energy beside many of their compounds, so one that has been made can seem unstable, most of all where that element is among its competing phases. In our tests, the formation energies of CoSb, Co₂P, Zr₂Co, HfCo₂, FeGe, FeSi and Cr₃Si lay about 0.1 to 0.2 eV per atom above measured ones, but those of Pt's alloys with Cr or Fe (CrPt₃, FePt, FePt₃ and Fe₃Pt) lay about as far below.", "The calculation leaves out spin–orbit coupling, which is strong on Ru, and can change or remove the moments, and with them the order and any gap.", "r²SCAN can give a metal moments that are too large, or that the real one lacks, and can choose the wrong order."], "caution": "Some of these results are doubtful; see the notes after them.", "structure": {"cell": {"a": 3.637, "c": 7.188}, "sites": [["Co", "2a", 0, 0, 0], ["Co", "4d", 0, 0.5, 0.25], ["Ru", "2b", 0, 0, 0.5]], "relaxed_in": "r²SCAN", "before_relaxation": {"source": "a calculated one from the Open Quantum Materials Database", "space_group": "I4/mmm", "cell": {"a": 3.552, "c": 7.143}, "sites": [["Co", "2a", 0, 0, 0], ["Co", "4d", 0, 0.5, 0.25], ["Ru", "2b", 0, 0, 0.5]]}}, "values": {"formation_energy_eV_per_atom": 0.139, "energy_above_hull_meV_per_atom": 139, "cohesive_energy_eV_per_atom": 4.98, "band_gap_eV": 0.0, "states_at_fermi_level_per_eV_per_atom": 0.74, "unenhanced_sommerfeld_coefficient_mJ_per_K2_per_mol_of_atoms": 1.74, "density_g_per_cm3": 9.71, "volume_Å3_per_atom": 11.88, "magnetic_order": "ferromagnetic", "kind_of_order_is_decided_in_this_method": true, "net_moment_μB_per_formula_unit": 7.11, "dimensions_of_bonding": 3, "is_polar": false, "nearest_neighbours_Å": {"Co–Co": 2.56, "Co–Ru": 2.56}, "neighbours": {"Co1": "8 Co at 2.56 Å and 4 Ru at 2.57 Å [cuboctahedron]", "Co2": "8 Co (4 at 2.56 and 4 at 2.57 Å) and 4 Ru at 2.56 Å [cuboctahedron]", "Ru": "12 Co (8 at 2.56 and 4 at 2.57 Å) [cuboctahedron]"}, "shortest_distances_of_other_pairs_Å": {"Ru–Ru": 3.64}, "lowest_mixture_of_other_formulas": [{"formula": "Co", "share_of_atoms": 0.75}, {"formula": "Ru", "share_of_atoms": 0.25}], "energy_above_that_mixture_meV_per_atom": 139}, "notes_on_the_results": {"notes": ["Learned potentials relaxed some other structures of this formula and put them higher, and DFT didn't calculate them, so one may still be lower. The nearest is in space group P6_3/mmc, and is estimated to lie about 25 meV per atom higher.", "The relaxed crystal is itself among the listed phases, one built by analogy with a form of RuIr₃."]}, "run_times": {"relaxation_and_ground_state": ["The learned potential PET-OMat, first guess at the structure, which DFT may not use (4 atoms): 11 s on 4 vCPUs (AMD EPYC).", "r²SCAN single point, 12 runs: from 7 s (4 atoms, 200 k-points, spin-polarised) to 38 s (8 atoms, 968 k-points, spin-polarised) on 4 vCPUs (AMD EPYC), summing to 3.3 min.", "r²SCAN single point, 2 runs (8 atoms, 512 k-points, spin-polarised, light settings): 10 s each on 16 vCPUs (AMD EPYC).", "r²SCAN relaxation (4 atoms, 864 k-points, spin-polarised, 8 steps): 21 s on 4 vCPUs (AMD EPYC).", "r²SCAN relaxation, 4 runs (spin-polarised): from 14 s (8 atoms, 384 k-points, 7 steps) to 27 s (4 atoms, 4,500 k-points, 6 steps) on 16 vCPUs (AMD EPYC), summing to 71 s.", "r²SCAN single point, 5 runs (spin-polarised, light settings): from 20 s (4 atoms, 972 k-points) to 70 s (8 atoms, 486 k-points) on 4 vCPUs (AMD EPYC), summing to 3.7 min.", "r²SCAN single point with band energies (4 atoms, 4,500 k-points, bands at 392 k-points, spin-polarised): 20 s on 16 vCPUs (AMD EPYC).", "Together these used 60 vCPU-minutes."]}}